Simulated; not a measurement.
{"formula": "V6MnFe", "space_group": "I4/mmm", "property": "magnetic moments under pressure", "method": {"name": "r²SCAN, from cells of slightly less and more volume with the shape and atoms relaxed, at 0 K", "program": "dft", "known_error": "In our tests of r²SCAN on three strongly magnetic metals, the net moment's fall with pressure was within 12% of the measured one in two of them, but three times too small in YFe₂, and in 29 crystals whose d ln m/d ln V was 1 or more, another meta-GGA found no magnetic order in half, and typically differed by a factor of two in the rest."}, "notes": ["The remaining notes are on the crystal's structure and ground state.", "r²SCAN puts the magnetic metals Cr, Fe and Co too low in energy beside many of their compounds, so one that has been made can seem unstable, most of all where that element is among its competing phases.", "r²SCAN can give a metal moments that are too large, or that the real one lacks, and can choose the wrong order."], "values": {"log_moment_slope_with_log_volume": 5.02, "hydrostatic_bulk_modulus_GPa": 119}, "structure": {"cell": {"a": 4.153, "c": 11.902}, "sites": [["V", "4e", 0, 0, 0.2489], ["V", "8g", 0, 0.5, 0.1234], ["Mn", "2a", 0, 0, 0], ["Fe", "2b", 0, 0, 0.5]], "relaxed_in": "r²SCAN", "starting_structure": "a calculated one from the Alexandria database"}, "ground_state": {"method": "r²SCAN", "program": "dft", "energy_above_hull_meV_per_atom": 9, "magnetic_order": "antiferromagnetic"}, "notes_on_the_results": {"notes": ["With 2% less and more volume (steps of 0.02 in ln V), and the shape and atoms relaxed, in the same magnetic order, the pressure changes by +2.40 and −2.35 GPa, which is a bulk modulus of 119 GPa. Each 1% of volume changes a by 0.36% and c by 0.29%.", "The integral of the spin density's size, which is 1.18 μB per atom, changes by −11.08% when squeezed and by +9.02% when stretched, so d ln m/d ln V is 5.02."]}, "run_times": {"this_property": ["r²SCAN relaxation in a fixed cell, 5 runs (16 atoms, 432 k-points, spin-polarised): from 19 s to 69 s (both of those: 3 steps) on 16 vCPUs, summing to 4.2 min."]}}